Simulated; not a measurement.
{"formula": "La2Ir5Cu5", "space_group": "Pmmm", "property": "relaxed structure and formation energy", "method": {"name": "r²SCAN", "program": "dft", "known_error": "On alloys and other crystals with few anions or none in our tests, it missed measured formation enthalpies by 0.05 eV per atom and volumes by 1.5% on average. Its competing phases and elements may have used any of our builds. Put on one zero, their energies agreed within 0.13 meV per atom in nine of ten, but about one magnetic run in fifty ended in another state."}, "notes": ["A learned potential took the relaxation's first steps, and DFT finished it. No distortion of lower symmetry was looked for, except any that an order of spins or orbitals brings, so the crystal may be unstable against one.", "The values with spin–orbit coupling rest on a further run, with no atom moved. All the others leave it out.", "The hull is built from a list of measured and predicted phases of these elements, in the same method. Most of those were relaxed by a learned potential and then loosely by DFT, which in a few left the potential's cell as it was.", "In our tests the cohesive energies of 22 transition metals missed by 0.4 eV per atom on average, and a compound carries its elements' errors in proportion.", "The states at the Fermi level are averaged over about 0.1 eV.", "A label such as La1 counts that element's sites, in the structure's order.", "The formation energy is relative to double hcp La, fcc Ir and fcc Cu.", "Our list of phases has no other structure of this formula, so none was compared."], "structure": {"cell": {"a": 4.072, "b": 5.355, "c": 9.037}, "sites": [["La", "1a", 0, 0, 0], ["La", "1g", 0, 0.5, 0.5], ["Ir", "1d", 0.5, 0, 0.5], ["Ir", "4v", 0.5, 0.2538, 0.2478], ["Cu", "1f", 0.5, 0.5, 0], ["Cu", "2q", 0, 0, 0.332], ["Cu", "2r", 0, 0.5, 0.1657]], "relaxed_in": "r²SCAN", "before_relaxation": {"source": "a calculated one from the Alexandria database", "space_group": "Pmmm", "cell": {"a": 4.115, "b": 5.388, "c": 9.101}, "sites": [["La", "1a", 0, 0, 0], ["La", "1g", 0, 0.5, 0.5], ["Ir", "1d", 0.5, 0, 0.5], ["Ir", "4v", 0.5, 0.2538, 0.2482], ["Cu", "1f", 0.5, 0.5, 0], ["Cu", "2q", 0, 0, 0.3323], ["Cu", "2r", 0, 0.5, 0.1658]]}}, "values": {"formation_energy_eV_per_atom": -0.375, "energy_above_hull_meV_per_atom": 19, "cohesive_energy_eV_per_atom": 5.62, "band_gap_eV": 0.0, "states_at_fermi_level_per_eV_per_atom": 0.56, "unenhanced_sommerfeld_coefficient_mJ_per_K2_per_mol_of_atoms": 1.32, "density_g_per_cm3": 13.12, "volume_Å3_per_atom": 16.42, "magnetic_order": "none", "formation_energy_with_spin_orbit_eV_per_atom": -0.381, "band_gap_with_spin_orbit_eV": 0.0, "states_at_fermi_level_with_spin_orbit_per_eV_per_atom": 0.57, "dimensions_of_bonding": 3, "is_polar": false, "nearest_neighbours_Å": {"Cu–Cu": 2.53, "Ir–Cu": 2.54, "La–Cu": 3.0}, "neighbours": {"La1": "10 Cu (2 at 3.00, 4 at 3.07 and 4 at 3.36 Å) and 8 Ir at 3.32 Å", "La2": "6 Cu (2 at 3.02 and 4 at 3.08 Å) and 12 Ir (8 at 3.33 and 4 at 3.36 Å)", "Ir1": "4 Cu at 2.54 Å, 4 Ir at 2.65 Å and 4 La at 3.36 Å [icosahedron]", "Ir2": "5 Cu (2 at 2.54, 2 at 2.56 and 1 at 2.60 Å), 3 Ir (1 at 2.64, 1 at 2.65 and 1 at 2.72 Å) and 4 La (2 at 3.32 and 2 at 3.33 Å) [icosahedron]", "Cu1": "4 Cu at 2.53 Å, 4 Ir at 2.60 Å and 4 La at 3.36 Å [icosahedron]", "Cu2": "6 Ir (2 at 2.54 and 4 at 2.56 Å), 3 La (1 at 3.00 and 2 at 3.08 Å) and 3 Cu (1 at 3.04 and 2 at 3.07 Å)", "Cu3": "5 Cu (2 at 2.53, 1 at 3.00 and 2 at 3.07 Å), 4 Ir at 2.54 Å and 3 La (1 at 3.02 and 2 at 3.07 Å)"}, "lowest_mixture_of_other_formulas": [{"formula": "La3Ir7Cu2", "space_group": "R-3m", "share_of_atoms": 0.667, "formation_energy_eV_per_atom": -0.59, "structure_is_from": "Alexandria"}, {"formula": "Cu", "share_of_atoms": 0.306}, {"formula": "Ir", "share_of_atoms": 0.028}], "energy_above_that_mixture_meV_per_atom": 19}, "notes_on_the_results": {"notes": ["The relaxed crystal is itself among the listed phases, one from Alexandria.", "No lower state came from starting with parallel or opposed spins."]}, "run_times": {"relaxation_and_ground_state": ["The learned potential PET-MAD, first guess at the structure, which DFT may not use (12 atoms): 10 s on 4 vCPUs (Intel Xeon).", "r²SCAN single point, 10 runs (12 atoms): from 17 s (168 k-points, light settings) to 51 s (432 k-points) on 4 vCPUs (AMD EPYC), summing to 5.3 min.", "r²SCAN single point, 4 runs (spin-polarised, light settings): from 13 s (12 atoms, 168 k-points) to 38 s (24 atoms, 90 k-points) on 16 vCPUs (AMD EPYC), summing to 91 s.", "r²SCAN relaxation, 2 runs (12 atoms): 17 s (180 k-points, 6 steps) and 23 s (432 k-points, 4 steps) on 16 vCPUs (AMD EPYC).", "r²SCAN single point with band energies (12 atoms, 210 k-points, bands at 209 k-points): 15 s on 16 vCPUs (AMD EPYC).", "r²SCAN single point with density of states (12 atoms, 108 k-points, 864-point k-mesh for the density of states): 13 s on 16 vCPUs (AMD EPYC).", "r²SCAN+SOC single point with density of states (12 atoms, 108 k-points, 864-point k-mesh for the density of states): 41 s on 16 vCPUs (AMD EPYC).", "Together these used 75 vCPU-minutes."]}}